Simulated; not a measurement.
{"series": "Fluorite oxides with 2 Sc on cation sites and 1 anion vacancy, in a cell of 32 formula units, as a (001) film at +3% strain", "what_changes": "the host", "about": "These values are gathered from the members' own records, and the series may have further members that aren't given here. A pair of members is compared in the methods that have both. The methods disagree on it if two put it in opposite orders, each by more than any stated margin, and it's otherwise too close to tell if one is within that margin. Signs are counted likewise. A percentage is null where the mean size is within the margin. Agreement between methods doesn't show that they're right.", "quantities": [{"quantity": "the monoclinic (P2₁/c) phase's energy over that of the polar phase in the film's named orientation, in meV per formula unit", "methods_and_checks": ["DFT, from structures that the learned potential PET-MAD proposed. Each semilocal functional has its own relaxations, and any other method is a single point on those of r²SCAN+rVV10. A film is a bulk cell, strained from its own composition's stress-free polar phase. This phase takes its lowest orientation on that plane in r²SCAN+rVV10, while the polar one that it's set against isn't turned. The other methods mostly keep that orientation, which needn't be their lowest. The nearest checks against measurements follow, for r²SCAN+rVV10. The tetragonal phase's energy over the monoclinic's at 0 K, against the heats of that change in hot HfO2 and ZrO2: 28% too high on 2 values (mark 30%); the change is 98% off. This missed our marks. Whether the dopants with which one lab found a high remanent polarisation (Y, La, Sr, Ba, Nd, Sm and Er) favour polar over monoclinic HfO2, at 6.25%, more than those with a low one (Al, Ga, In, Mg, Co and Ni): 42 of 42 pairs go the right way. This met our marks. The order within either group wasn't tested. Which way HfO2's phases move with more Y, Sr, Ba, Mg or Ce, against experiment: 5 of 6 go the right way. This met our marks. The wrong one is Mg's."], "members": [{"member": "Hf0.5Zr0.5O2", "r²SCAN+rVV10": -104.3, "r²SCAN": -117.0, "PBEsol": -118.2, "LDA": -111.2, "HSE06": -125.9}, {"member": "HfO2", "r²SCAN+rVV10": -112.5, "r²SCAN": -125.4, "PBEsol": -124.7, "LDA": -118.7, "HSE06": -126.3}, {"member": "ZrO2", "r²SCAN+rVV10": -97.5, "r²SCAN": -110.0, "PBEsol": -113.3, "LDA": -105.6, "HSE06": -126.4}], "agreement": {"margin": 2.0, "all methods": {"on_each_member's_sign": {"agree": 3, "disagree": 0}, "on_each_pair's_order": {"agree": 0, "disagree": 0, "too_close_to_tell": 3}}, "r²SCAN against r²SCAN+rVV10": {"on_each_member's_sign": {"agree": 3, "disagree": 0}, "on_each_pair's_order": {"agree": 3, "disagree": 0}, "mean_difference": -12.7, "mean_absolute_difference_as_percent_of_the_mean_size": 12.1, "mean_absolute_difference_in_changes_between_members_as_percent_of_their_mean_size": 2.7}, "PBEsol against r²SCAN+rVV10": {"on_each_member's_sign": {"agree": 3, "disagree": 0}, "on_each_pair's_order": {"agree": 3, "disagree": 0}, "mean_difference": -14.0, "mean_absolute_difference_as_percent_of_the_mean_size": 13.3, "mean_absolute_difference_in_changes_between_members_as_percent_of_their_mean_size": 24.0}, "LDA against r²SCAN+rVV10": {"on_each_member's_sign": {"agree": 3, "disagree": 0}, "on_each_pair's_order": {"agree": 3, "disagree": 0}, "mean_difference": -7.07, "mean_absolute_difference_as_percent_of_the_mean_size": 6.7, "mean_absolute_difference_in_changes_between_members_as_percent_of_their_mean_size": 12.7}, "HSE06 against r²SCAN+rVV10": {"on_each_member's_sign": {"agree": 3, "disagree": 0}, "on_each_pair's_order": {"agree": 0, "disagree": 0, "too_close_to_tell": 3}, "mean_difference": -21.4, "mean_absolute_difference_as_percent_of_the_mean_size": 20.5, "mean_absolute_difference_in_changes_between_members_as_percent_of_their_mean_size": 100.7}}}, {"quantity": "the best-oriented polar phase's energy over that of the polar phase in the film's named orientation, in meV per formula unit", "methods_and_checks": ["DFT, from structures that the learned potential PET-MAD proposed. Each semilocal functional has its own relaxations, and any other method is a single point on those of r²SCAN+rVV10. A film is a bulk cell, strained from its own composition's stress-free polar phase. This phase takes its lowest orientation on that plane in r²SCAN+rVV10, while the polar one that it's set against isn't turned. The other methods mostly keep that orientation, which needn't be their lowest. The nearest checks against measurements follow, for r²SCAN+rVV10. The tetragonal phase's energy over the monoclinic's at 0 K, against the heats of that change in hot HfO2 and ZrO2: 28% too high on 2 values (mark 30%); the change is 98% off. This missed our marks. Whether the dopants with which one lab found a high remanent polarisation (Y, La, Sr, Ba, Nd, Sm and Er) favour polar over monoclinic HfO2, at 6.25%, more than those with a low one (Al, Ga, In, Mg, Co and Ni): 42 of 42 pairs go the right way. This met our marks. The order within either group wasn't tested. Which way HfO2's phases move with more Y, Sr, Ba, Mg or Ce, against experiment: 5 of 6 go the right way. This met our marks. The wrong one is Mg's."], "members": [{"member": "Hf0.5Zr0.5O2", "r²SCAN+rVV10": -25.0, "r²SCAN": -24.6, "PBEsol": -22.7, "LDA": -22.8, "HSE06": -23.6}, {"member": "HfO2", "r²SCAN+rVV10": -26.9, "r²SCAN": -26.6, "PBEsol": -24.2, "LDA": -24.5, "HSE06": -22.9}, {"member": "ZrO2", "r²SCAN+rVV10": -23.2, "r²SCAN": -22.8, "PBEsol": -21.4, "LDA": -21.6, "HSE06": -24.0}], "agreement": {"margin": 2.0, "all methods": {"on_each_member's_sign": {"agree": 3, "disagree": 0}, "on_each_pair's_order": {"agree": 0, "disagree": 0, "too_close_to_tell": 3}}, "r²SCAN against r²SCAN+rVV10": {"on_each_member's_sign": {"agree": 3, "disagree": 0}, "on_each_pair's_order": {"agree": 1, "disagree": 0, "too_close_to_tell": 2}, "mean_difference": 0.367, "mean_absolute_difference_as_percent_of_the_mean_size": 1.5, "mean_absolute_difference_in_changes_between_members_as_percent_of_their_mean_size": 2.7}, "PBEsol against r²SCAN+rVV10": {"on_each_member's_sign": {"agree": 3, "disagree": 0}, "on_each_pair's_order": {"agree": 1, "disagree": 0, "too_close_to_tell": 2}, "mean_difference": 2.27, "mean_absolute_difference_as_percent_of_the_mean_size": 9.1, "mean_absolute_difference_in_changes_between_members_as_percent_of_their_mean_size": 24.3}, "LDA against r²SCAN+rVV10": {"on_each_member's_sign": {"agree": 3, "disagree": 0}, "on_each_pair's_order": {"agree": 1, "disagree": 0, "too_close_to_tell": 2}, "mean_difference": 2.07, "mean_absolute_difference_as_percent_of_the_mean_size": 8.3, "mean_absolute_difference_in_changes_between_members_as_percent_of_their_mean_size": 21.6}, "HSE06 against r²SCAN+rVV10": {"on_each_member's_sign": {"agree": 3, "disagree": 0}, "on_each_pair's_order": {"agree": 0, "disagree": 0, "too_close_to_tell": 3}, "mean_difference": 1.53, "mean_absolute_difference_as_percent_of_the_mean_size": 8.3, "mean_absolute_difference_in_changes_between_members_as_percent_of_their_mean_size": 129.7}}}, {"quantity": "the polar phase's gap, in eV", "methods_and_checks": ["DFT, from structures that the learned potential PET-MAD proposed. Each semilocal functional has its own relaxations, and any other method is a single point on those of r²SCAN+rVV10. A film is a bulk cell, strained from its own composition's stress-free polar phase. The gap counts a defect's level. The nearest checks against measurements follow. The HSE06 gap, against a film of Hf0.5Zr0.5O2: 6% too high on 1 value (mark 10%). This met our marks."], "members": [{"member": "Hf0.5Zr0.5O2", "r²SCAN+rVV10": 3.86, "r²SCAN": 3.97, "PBEsol": 3.5, "LDA": 3.43, "HSE06": 5.01}, {"member": "HfO2", "r²SCAN+rVV10": 3.93, "r²SCAN": 4.07, "PBEsol": 3.58, "LDA": 3.48, "HSE06": 5.1}, {"member": "ZrO2", "r²SCAN+rVV10": 3.81, "r²SCAN": 3.91, "PBEsol": 3.44, "LDA": 3.36, "HSE06": 4.94}], "agreement": {"margin": 0.03, "all methods": {"on_each_member's_sign": {"agree": 3, "disagree": 0}, "on_each_pair's_order": {"agree": 3, "disagree": 0}}, "r²SCAN against r²SCAN+rVV10": {"on_each_member's_sign": {"agree": 3, "disagree": 0}, "on_each_pair's_order": {"agree": 3, "disagree": 0}, "mean_difference": 0.117, "mean_absolute_difference_as_percent_of_the_mean_size": 3.0, "mean_absolute_difference_in_changes_between_members_as_percent_of_their_mean_size": 33.3}, "PBEsol against r²SCAN+rVV10": {"on_each_member's_sign": {"agree": 3, "disagree": 0}, "on_each_pair's_order": {"agree": 3, "disagree": 0}, "mean_difference": -0.36, "mean_absolute_difference_as_percent_of_the_mean_size": 9.3, "mean_absolute_difference_in_changes_between_members_as_percent_of_their_mean_size": 16.7}, "LDA against r²SCAN+rVV10": {"on_each_member's_sign": {"agree": 3, "disagree": 0}, "on_each_pair's_order": {"agree": 3, "disagree": 0}, "mean_difference": -0.443, "mean_absolute_difference_as_percent_of_the_mean_size": 11.5, "mean_absolute_difference_in_changes_between_members_as_percent_of_their_mean_size": 16.7}, "HSE06 against r²SCAN+rVV10": {"on_each_member's_sign": {"agree": 3, "disagree": 0}, "on_each_pair's_order": {"agree": 3, "disagree": 0}, "mean_difference": 1.15, "mean_absolute_difference_as_percent_of_the_mean_size": 29.7, "mean_absolute_difference_in_changes_between_members_as_percent_of_their_mean_size": 33.3}}}, {"quantity": "the barrier to uniform reversal across the cation planes, in meV per formula unit", "methods_and_checks": ["DFT, from structures that the learned potential PET-MAD proposed. Each semilocal functional has its own relaxations, and any other method is a single point on those of r²SCAN+rVV10. A film is a bulk cell, strained from its own composition's stress-free polar phase. A barrier is its top over the starting state, so it leaves out the larger climb from any lower structure on the way. Barriers have no measured values. The nearest checks against measurements follow, for r²SCAN+rVV10. The steepest slope of a uniform reversal's energy against its polarisation, on the route where it's least, against the coercive fields along c of (111) HfO2 films with Ce, Y or Zr: 7.7 times as large on 5 values (mark 50%). This missed our marks. Films switch by nuclei and moving walls."], "members": [{"member": "Hf0.5Zr0.5O2", "r²SCAN+rVV10": 157.7, "r²SCAN": 178.4, "PBEsol": 156.6, "LDA": 141.0, "HSE06": 196.9}, {"member": "HfO2", "r²SCAN+rVV10": 171.4, "r²SCAN": 193.1, "PBEsol": 169.7, "LDA": 154.5, "HSE06": 208.2}, {"member": "ZrO2", "r²SCAN+rVV10": 145.0, "r²SCAN": 165.8, "PBEsol": 144.5, "LDA": 127.8, "HSE06": 188.5}], "agreement": {"margin": 2.0, "all methods": {"on_each_member's_sign": {"agree": 3, "disagree": 0}, "on_each_pair's_order": {"agree": 3, "disagree": 0}}, "r²SCAN against r²SCAN+rVV10": {"on_each_member's_sign": {"agree": 3, "disagree": 0}, "on_each_pair's_order": {"agree": 3, "disagree": 0}, "mean_difference": 21.1, "mean_absolute_difference_as_percent_of_the_mean_size": 13.3, "mean_absolute_difference_in_changes_between_members_as_percent_of_their_mean_size": 3.8}, "PBEsol against r²SCAN+rVV10": {"on_each_member's_sign": {"agree": 3, "disagree": 0}, "on_each_pair's_order": {"agree": 3, "disagree": 0}, "mean_difference": -1.1, "mean_absolute_difference_as_percent_of_the_mean_size": 0.7, "mean_absolute_difference_in_changes_between_members_as_percent_of_their_mean_size": 4.5}, "LDA against r²SCAN+rVV10": {"on_each_member's_sign": {"agree": 3, "disagree": 0}, "on_each_pair's_order": {"agree": 3, "disagree": 0}, "mean_difference": -16.9, "mean_absolute_difference_as_percent_of_the_mean_size": 10.7, "mean_absolute_difference_in_changes_between_members_as_percent_of_their_mean_size": 1.9}, "HSE06 against r²SCAN+rVV10": {"on_each_member's_sign": {"agree": 3, "disagree": 0}, "on_each_pair's_order": {"agree": 3, "disagree": 0}, "mean_difference": 39.8, "mean_absolute_difference_as_percent_of_the_mean_size": 25.2, "mean_absolute_difference_in_changes_between_members_as_percent_of_their_mean_size": 25.4}}}, {"quantity": "the barrier on the lowest free path found, in meV per formula unit", "methods_and_checks": ["DFT, from structures that the learned potential PET-MAD proposed. Each semilocal functional has its own relaxations, and any other method is a single point on those of r²SCAN+rVV10. A film is a bulk cell, strained from its own composition's stress-free polar phase. A barrier is its top over the starting state, so it leaves out the larger climb from any lower structure on the way. On a free path the rows of atoms needn't reverse in step, so its barrier depends on the cell's size. The main method is r²SCAN+rVV10. The other methods have only the saddle that is highest in the main one. Barriers have no measured values. The nearest checks against measurements follow, for r²SCAN+rVV10. The steepest slope of a uniform reversal's energy against its polarisation, on the route where it's least, against the coercive fields along c of (111) HfO2 films with Ce, Y or Zr: 7.7 times as large on 5 values (mark 50%). This missed our marks. Films switch by nuclei and moving walls."], "members": [{"member": "Hf0.5Zr0.5O2", "note": "Its rows are in step at its top. Its own record lists a doubt. In PET-MAD the free path passes through a structure 106 meV per formula unit below both polar states. The barrier that is given counts from the start, and the climb out of that structure is larger. The structure found as the free path's top lies no higher than an end of its path in HSE06 (-0.4 meV per formula unit), so it's no top there, and isn't given as a barrier.", "r²SCAN+rVV10": 5.3, "r²SCAN": 1.6, "PBEsol": 4.6, "LDA": 10.1}, {"member": "HfO2", "note": "Its rows are in step at its top. Not every route had a reversed state to search towards. Its own record lists a doubt. In PET-MAD the free path passes through a structure 120 meV per formula unit below both polar states. The barrier that is given counts from the start, and the climb out of that structure is larger. On the free path HSE06 has only a point at the r²SCAN+rVV10 top, and is much lower there. Its own top may lie elsewhere on that path and be higher.", "r²SCAN+rVV10": 12.1, "r²SCAN": 8.4, "PBEsol": 10.4, "LDA": 16.6, "HSE06": 6.9}, {"member": "ZrO2", "note": "Its rows are in step at its top. Its own record lists a doubt. In r²SCAN no saddle was found near the free path's top, so it has no value there. In PET-MAD the free path passes through a structure 93 meV per formula unit below both polar states. The barrier that is given counts from the start, and the climb out of that structure is larger. The structure found as the free path's top lies no higher than an end of its path in HSE06 (-2.1 meV per formula unit), so it's no top there, and isn't given as a barrier.", "r²SCAN+rVV10": 6.2, "PBEsol": 5.2, "LDA": 11.2}], "agreement": {"margin": 2.0, "all methods": {"on_each_member's_sign": {"agree": 2, "disagree": 0, "too_close_to_tell": 1}, "on_each_pair's_order": {"agree": 2, "disagree": 0, "too_close_to_tell": 1}}, "PBEsol against r²SCAN+rVV10": {"on_each_member's_sign": {"agree": 3, "disagree": 0}, "on_each_pair's_order": {"agree": 2, "disagree": 0, "too_close_to_tell": 1}, "mean_difference": -1.13, "mean_absolute_difference_as_percent_of_the_mean_size": 14.4, "mean_absolute_difference_in_changes_between_members_as_percent_of_their_mean_size": 14.7}, "LDA against r²SCAN+rVV10": {"on_each_member's_sign": {"agree": 3, "disagree": 0}, "on_each_pair's_order": {"agree": 2, "disagree": 0, "too_close_to_tell": 1}, "mean_difference": 4.77, "mean_absolute_difference_as_percent_of_the_mean_size": 60.6, "mean_absolute_difference_in_changes_between_members_as_percent_of_their_mean_size": 7.4}, "r²SCAN against r²SCAN+rVV10": {"on_each_member's_sign": {"agree": 1, "disagree": 0, "too_close_to_tell": 1}, "on_each_pair's_order": {"agree": 1, "disagree": 0}, "mean_difference": -3.7, "mean_absolute_difference_as_percent_of_the_mean_size": 42.5, "mean_absolute_difference_in_changes_between_members_as_percent_of_their_mean_size": 0.0}}}, {"quantity": "the polarisation that reverses by the tetragonal structure, in μC/cm²", "methods_and_checks": ["DFT, from structures that the learned potential PET-MAD proposed. Each semilocal functional has its own relaxations, and any other method is a single point on those of r²SCAN+rVV10. A film is a bulk cell, strained from its own composition's stress-free polar phase. The nearest checks against measurements follow, for r²SCAN+rVV10. The polarisation by the tetragonal route, against spontaneous ones inferred from Y-doped HfO2 films: 12% off on 3 values (mark 20%). This met our marks. That polarisation, against √3 times the remanent one of (111) HfO2 films with Ce, Y or Zr: 2.1 times as large on 5 values (mark 20%); the changes are 46% off; 2 of 2 go the right way. This missed our marks. A remanent value counts only the part of a film that is polar and switches."], "members": [{"member": "Hf0.5Zr0.5O2", "r²SCAN+rVV10": 38.5, "r²SCAN": 35.2, "PBEsol": 39.3, "LDA": 43.6}, {"member": "HfO2", "r²SCAN+rVV10": 38.8, "r²SCAN": 35.2, "PBEsol": 39.4, "LDA": 43.9}, {"member": "ZrO2", "r²SCAN+rVV10": 37.5, "r²SCAN": 34.1, "PBEsol": 38.6, "LDA": 43.0}], "agreement": {"margin": 0.3, "all methods": {"on_each_member's_sign": {"agree": 3, "disagree": 0}, "on_each_pair's_order": {"agree": 2, "disagree": 0, "too_close_to_tell": 1}}, "r²SCAN against r²SCAN+rVV10": {"on_each_member's_sign": {"agree": 3, "disagree": 0}, "on_each_pair's_order": {"agree": 2, "disagree": 0, "too_close_to_tell": 1}, "mean_difference": -3.43, "mean_absolute_difference_as_percent_of_the_mean_size": 9.0, "mean_absolute_difference_in_changes_between_members_as_percent_of_their_mean_size": 23.1}, "PBEsol against r²SCAN+rVV10": {"on_each_member's_sign": {"agree": 3, "disagree": 0}, "on_each_pair's_order": {"agree": 2, "disagree": 0, "too_close_to_tell": 1}, "mean_difference": 0.833, "mean_absolute_difference_as_percent_of_the_mean_size": 2.2, "mean_absolute_difference_in_changes_between_members_as_percent_of_their_mean_size": 38.5}, "LDA against r²SCAN+rVV10": {"on_each_member's_sign": {"agree": 3, "disagree": 0}, "on_each_pair's_order": {"agree": 2, "disagree": 0, "too_close_to_tell": 1}, "mean_difference": 5.23, "mean_absolute_difference_as_percent_of_the_mean_size": 13.7, "mean_absolute_difference_in_changes_between_members_as_percent_of_their_mean_size": 30.8}}}, {"quantity": "the polarisation that reverses across the cation planes, in μC/cm²", "methods_and_checks": ["DFT, from structures that the learned potential PET-MAD proposed. Each semilocal functional has its own relaxations, and any other method is a single point on those of r²SCAN+rVV10. A film is a bulk cell, strained from its own composition's stress-free polar phase. The nearest checks against measurements follow, for r²SCAN+rVV10. The polarisation by the tetragonal route, against spontaneous ones inferred from Y-doped HfO2 films: 12% off on 3 values (mark 20%). This met our marks. That polarisation, against √3 times the remanent one of (111) HfO2 films with Ce, Y or Zr: 2.1 times as large on 5 values (mark 20%); the changes are 46% off; 2 of 2 go the right way. This missed our marks. A remanent value counts only the part of a film that is polar and switches."], "members": [{"member": "Hf0.5Zr0.5O2", "r²SCAN+rVV10": 71.8, "r²SCAN": 74.5, "PBEsol": 71.3, "LDA": 68.7}, {"member": "HfO2", "r²SCAN+rVV10": 72.3, "r²SCAN": 75.6, "PBEsol": 71.9, "LDA": 69.4}, {"member": "ZrO2", "r²SCAN+rVV10": 72.0, "r²SCAN": 74.8, "PBEsol": 71.5, "LDA": 68.6}], "agreement": {"margin": 0.3, "all methods": {"on_each_member's_sign": {"agree": 3, "disagree": 0}, "on_each_pair's_order": {"agree": 1, "disagree": 0, "too_close_to_tell": 2}}, "r²SCAN against r²SCAN+rVV10": {"on_each_member's_sign": {"agree": 3, "disagree": 0}, "on_each_pair's_order": {"agree": 1, "disagree": 0, "too_close_to_tell": 2}, "mean_difference": 2.93, "mean_absolute_difference_as_percent_of_the_mean_size": 4.1, "mean_absolute_difference_in_changes_between_members_as_percent_of_their_mean_size": 120.0}, "PBEsol against r²SCAN+rVV10": {"on_each_member's_sign": {"agree": 3, "disagree": 0}, "on_each_pair's_order": {"agree": 1, "disagree": 0, "too_close_to_tell": 2}, "mean_difference": -0.467, "mean_absolute_difference_as_percent_of_the_mean_size": 0.6, "mean_absolute_difference_in_changes_between_members_as_percent_of_their_mean_size": 20.0}, "LDA against r²SCAN+rVV10": {"on_each_member's_sign": {"agree": 3, "disagree": 0}, "on_each_pair's_order": {"agree": 1, "disagree": 0, "too_close_to_tell": 2}, "mean_difference": -3.13, "mean_absolute_difference_as_percent_of_the_mean_size": 4.3, "mean_absolute_difference_in_changes_between_members_as_percent_of_their_mean_size": 100.0}}}]}